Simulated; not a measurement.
{"formula": "Fe5Ga3", "space_group": "Cmmm", "property": "magnetocrystalline anisotropy and orbital moments", "method": {"name": "r²SCAN with spin–orbit coupling, in the projected form, by second variation, summed by tetrahedra, without the spins' canting", "program": "dft", "known_error": "On 20 ferromagnetic metals in our tests, given their measured structures and orders, it had the measured easy direction for 16 and the anisotropy constant within a factor of two for 10, but another order can reverse its sign. r²SCAN has no unique form for spins that can tilt. On 60 random magnets with small cells, in the DFT code but with smearing, older PAW data and coarser k-meshes, the spin–orbit part in its multicollinear form, which we trust less, differed from the projected form's by a median of 21%, and had the other sign for 6."}, "notes": ["The anisotropy field is 2K/M, the magnetic hardness is √(K/μ₀M²), and the bound on the energy product is for a coercivity as large as that field.", "The anisotropy is for 0 K, and includes the dipolar energy. We haven't tested the orbital moments against measurements.", "An element's sites are numbered as they come in the structure.", "The remaining notes are on the crystal's structure and ground state.", "r²SCAN puts the magnetic metals Cr, Fe and Co too low in energy beside many of their compounds, so one that has been made can seem unstable, most of all where that element is among its competing phases.", "r²SCAN can give a metal moments that are too large, or that the real one lacks, and can choose the wrong order."], "structure": {"cell": {"a": 7.571, "b": 7.738, "c": 3.471}, "sites": [["Fe", "2a", 0, 0, 0], ["Fe", "4e", 0.25, 0.25, 0], ["Fe", "4h", 0.2499, 0, 0.5], ["Ga", "2b", 0.5, 0, 0], ["Ga", "4j", 0, 0.2368, 0.5]], "relaxed_in": "r²SCAN", "starting_structure": "a calculated one from the Alexandria database"}, "values": {"anisotropy_constant_MJ_per_m3": 0.057, "anisotropy_energy_meV_per_magnetic_atom": 0.0073, "easy_axis": "c", "hard_axis": "a", "direction_is_clear_of_the_k_point_error": true, "anisotropy_field_T": 0.097, "magnetic_hardness_parameter": 0.18, "bound_on_the_energy_product_kJ_per_m3": 108, "spin_magnetisation_T": 1.5, "orbital_moments_μB": {"spins along c": {"Fe1": 0.064, "Fe2": 0.066, "Fe3": 0.06, "Ga1": -0.003, "Ga2": -0.002}, "spins along b": {"Fe1": 0.06, "Fe2": 0.06, "Fe3": 0.063, "Ga1": -0.004, "Ga2": -0.003}}}, "ground_state": {"method": "r²SCAN", "program": "dft", "energy_above_hull_meV_per_atom": 27, "magnetic_order": "ferromagnetic"}, "notes_on_the_results": {"notes": ["Spin–orbit coupling is added to the collinear state by second variation. In r²SCAN the spin moments within atomic spheres are Fe1 2.77, Fe2 2.78, Fe3 2.73, Ga1 −0.06, Ga2 −0.10 μB.", "The easiest direction is c. Spins along b cost 0.0073 meV per magnetic atom more, and along a, the hardest, 0.1346. The barrier between the first two is K = 0.057 MJ/m³, to within about 0.028 from the k-points and how they are summed.", "In meV per magnetic atom, the energy along b less that along c is made of +0.0057 from spin–orbit coupling in second variation with smearing, −0.0004 from removing the smearing and +0.0020 from the dipolar fields between the atoms (without a sample's shape). Half the change in each element's spin–orbit energy is Fe +0.0119, Ga −0.0051. That splits what two elements cause together equally between them, and would add up to the first part if second order were exact.", "Orbital moments are means over a site's atoms, projected on orthogonalised (Löwdin) atomic orbitals, in second variation, and positive where parallel to the atom's spin.", "The dipolar part is summed over the spin density of the run without spin–orbit coupling. It leaves out each atom's field on itself, taking an atom to be all the points that lie nearest to it.", "In its projected form, r²SCAN sees the spin density only along the direction that is being tested, so a tilt of the spins away from that direction has no exchange field. Symmetry lets the spins cant when they lie along some of these directions. The projected form leaves out the energy of that canting, which can exceed the whole anisotropy, and reverse its sign.", "The finest k-mesh has 3,456 points. The directions' energies are summed on it by tetrahedra, which have no smearing but converge more slowly with the k-mesh. The density, the spin and orbital moments and the elements' shares have a Gaussian smearing of 0.1 eV. The PAW data and the cutoff, of 561 eV, are the defaults of the DFT code."]}, "run_times": {"this_property": ["r²SCAN single point (8 atoms, 432 k-points, spin-polarised): 60 s on 4 vCPUs (Intel Xeon).", "NumPy and SciPy, dipolar sum over the spin density: 9 s on 4 vCPUs (Intel Xeon).", "r²SCAN single point with force-theorem magnetic anisotropy, continued from the converged state (8 atoms, 432 k-points, 3,456-point k-mesh for the non-self-consistent bands, spin-polarised): 11 min on 4 vCPUs (Intel Xeon).", "Together these used 49 vCPU-minutes."]}}